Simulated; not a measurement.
{"formula": "Sc2MgC", "space_group": "P6_3/mmc", "property": "Bader charges", "method": {"name": "r²SCAN, with Bader's analysis of the density", "program": "our DFT code", "known_error": "In our tests on over 100 crystals, our DFT code's and VASP's mean charges of an element differed by 0.01 e in the median, and by about 0.3 e at most, in perchlorates, where our DFT code's match a calculation with all the electrons."}, "notes": ["A Bader charge is not an oxidation state: in a salt it's usually smaller, and in an alloy it also counts how the atoms share the space.", "Our own script averages the atoms' charges, and gives any maximum of the density on a bond between two like atoms of a non-metal or metalloid to those atoms.", "Electrons between the atoms, as in an electride, count as an atom's unless the density has a maximum there."], "caution": "The crystal's structure or ground state is in some doubt; see the notes after the results.", "values": {"mean_charges_e": {"Sc": 1.49, "Mg": -0.68, "C": -2.31}, "mean_basin_volumes_Å3": {"Sc": 13.0, "Mg": 33.0, "C": 18.5}}, "structure": {"cell": {"a": 3.32, "c": 16.253}, "sites": [["Sc", "4f", "1/3", "2/3", 0.5753], ["Mg", "2c", "1/3", "2/3", 0.25], ["C", "2a", 0, 0, 0]], "relaxed_in": "r²SCAN", "starting_structure": "a calculated one, made by putting other elements into a structure from the Materials Project or the Crystallography Open Database and relaxing it with the learned potential PET-OMat"}, "ground_state": {"method": "r²SCAN", "program": "our DFT code", "energy_above_hull_meV_per_atom": 8, "magnetic_order": "antiferromagnetic"}, "notes_on_the_results": {"notes": ["The remaining notes are on the crystal's structure and ground state.", "The crystal lies 8 meV per atom above another structure of this formula, one from Alexandria in space group R-3m.", "Only some starts reach its moments, and DFT often gives such a metal moments that the real one lacks, so this one's may not be real."]}, "run_times": {"this_property": ["Our DFT code, r²SCAN single point with Bader charges (8 atoms, 675 k-points, spin-polarised): 17 s on 16 vCPUs (AMD EPYC)."]}}